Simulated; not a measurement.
{"fragment": "Br", "formula": "Br", "covered_by": "Si*, 9 in the cell, or 7.3 a nm²", "face": "tetragonal MoSi₂(112)", "about": "Part of a network of reactions for the thermal atomic layer deposition of MoSi2 on itself. The slab was cut from the crystal at rev-vdW-DF2's lattice (a = 3.215, c = 7.867 Å), and is 8.3 Å thick, with its lowest 57% of atoms held and Si outermost. In rev-vdW-DF2 it had the lowest surface energy of 19 endings of 9 low-index faces that aren't polar, each in its smallest cell, at chemical potentials midway between those of the film's equilibria with its two neighbouring solids. In rev-vdW-DF2's tests of this slab with Cl, CO and an adatom, a finer k-mesh than the energies' moved an energy of adsorption by up to 0.02 eV (1.8%), a wider cell (where the site was the same) by 0.03 eV (2.3%), and more held layers by 0.09 eV (7.4%), where the percentages are of those energies' mean size. Its outer atoms shift off their symmetric places, in patterns that lie within 0.02 eV a cell of one another. The film is taken to be this form of the crystal, though it may grow in another, or be amorphous.", "method": "Plane-wave PAW DFT in our DFT code. rev-vdW-DF2 made the structures and vibrations, from starts that learned potentials proposed, and r²SCAN+rVV10, optB88-vdW and RPBE are single points on those structures. optB88-vdW is close kin to rev-vdW-DF2, so their agreement shows little. RPBE has no dispersion, so it binds large fragments too weakly, to the slab and to each other. A star marks what is adsorbed. Energies are electronic, with no zero-point energy unless they say so. PET-MAD ran with D3 dispersion. The slab is Mo24Si60, with its lowest 48 atoms held, in a cell of 1.24 nm² by 25 Å, with a dipole correction. Its k-mesh is 2×2 shifted for structures and 3×3 for energies, which are extrapolated from a Gaussian smearing of 0.2 eV. Each energy had a search for lower electronic states. rev-vdW-DF2's also tested for a magnet, and the other methods have spin only where it found one. In a bond or a structure the slab's atoms are marked (s) and the layer's (l), and z is from the slab's highest atom under the layer alone. Atoms count as bonded within 1.22 times the sum of their covalent radii plus 0.1 Å, and hollows of different stacking aren't told apart. Wavenumbers are with the slab held still, so by the reduced mass the stretch of a bond to one of its atoms is too low, by up to about half where that atom is much the lighter. The layer is held still too, so the stretch of a heavy atom's bond to one of its light atoms can be several times too low. The layer serves as the surface. Its atoms stay near their places in the lowest arrangement found in which all touch the slab, and none of the slab's moves by over about 1.8 Å. Each energy is taken against that layer alone. Whatever the equation names is added to the whole layer. Whether such a layer would form, or last at a process's temperature, isn't tested here.", "the_layer_alone_in_rev-vdW-DF2": {"copies_by_their_bonds": {"Si to 1 Mo and 3 Si": 4, "Si to 1 Mo and 1 Si": 2, "Si to 1 Mo and 2 Si": 2, "Si to 2 Mo and 5 Si": 1}, "contacts_of_bonding_length_between_copies": {"Si–Si": 6}, "it_rebuilds_the_face": "It moves atoms of the slab by up to about 1.8 Å."}, "known_errors": ["Against 9 binding energies of H, O and small molecules on Ru, Rh and Ir, derived from measurements, the mean absolute error was 0.33 eV (29% of the mean size) in rev-vdW-DF2, 0.49 (43%) in r²SCAN+rVV10, 0.33 (29%) in optB88-vdW and 0.29 (25%) in RPBE. In rev-vdW-DF2, all of them were too strong. RPBE's error is mostly that of NH₃ and two alkanes, which it binds too weakly or not at all. In rev-vdW-DF2, 7 differences between them of over 0.2 eV (0.61 on average) were 25% off, and 100% had the right sign. So rev-vdW-DF2 missed our pass mark (0.2 eV and 25%, with differences under 50% off and 85% right in sign). Trends between faces are barely tested. No measured case had a halogen, a precursor or a large ligand, or was on Mo or a compound.", "That check is of clean faces. Among spectators only two values were checked, water's binding among O on Ru and CO's barrier to burning among O on Rh (with 0.44 of a layer, against the measured 0.5), and the mean absolute error was 0.18 eV (20% of the mean size) in rev-vdW-DF2, 0.33 (37%) in r²SCAN+rVV10, 0.18 (21%) in optB88-vdW and 0.27 (30%) in RPBE. These are too few for a pass.", "A lower arrangement may exist. A fragment that is no step's reactant has seldom had such a start.", "Of 161 random states and tops on covered faces, a search twice as long from another seed found one lower by over 0.1 eV for 29 (18%), by 1.12 eV at most, and only a higher one for 25. It found one for 1 of the 2 that had none.", "In 14 random cases with no spin in the narrower cells, VASP's r²SCAN+rVV10 gave the saddles' heights over their two ends within 0.008 eV of this program's on average (1.0% of their mean size), and 0.04 eV at worst."], "search": "The learned potential PET-MAD relaxed 32 starts. Another learned potential relaxed the lowest again, with more starts. DFT relaxed 4 of the proposed structures.", "reaction": "Br(g) → Br*", "its_energy_eV": {"covered": {"rev-vdW-DF2": -3.09, "r²SCAN+rVV10": -3.28, "optB88-vdW": -3.07, "RPBE": -2.66, "range": "0.62 eV, 20% of their mean size (0.21 eV without RPBE)", "signs": "agree"}, "clean": {"rev-vdW-DF2": -3.25, "r²SCAN+rVV10": -3.37, "optB88-vdW": -3.26, "RPBE": -2.89}}, "rise_from_the_clean_face_eV": {"rev-vdW-DF2": 0.16, "r²SCAN+rVV10": 0.09, "optB88-vdW": 0.19, "RPBE": 0.24, "range": "0.15 eV, 88% of their mean size (0.10 eV without RPBE)", "signs": "agree"}, "in_rev-vdW-DF2": {"bonded": "Br to 1 Si", "bonded_on_the_clean_face": "Br to 1 Si", "bonds_to_the_slab_Å": {"Br1–Si(l)": [2.3]}, "bader_charge_e": -0.64, "work_function_eV": {"the_layer_alone": 4.62, "with_it": 4.72}, "structure_Å": "Br1 0.00 0.00 2.55; Si(l) -0.94 -0.37 0.48"}, "notes_on_the_results": {"doubts": ["Br* moves an atom of the slab or the layer by 1.0 Å, so it doesn't simply lie on the face as that was cut."]}, "run_times": ["a search for a fragment's layers with the learned potential PET-MAD (113 atoms): 2,237 s on 16 vCPUs (AMD EPYC).", "anneals by molecular dynamics, and relaxations with a learned potential, and not DFT (93 atoms): 83 s on one shared H100.", "relaxations with a learned potential, and not DFT, 2 runs (93 to 94 atoms): 1 to 7 s each on one shared H100.", "rev-vdW-DF2 relaxation of a slab in our DFT code, 9 runs (93 to 94 atoms): 54 to 208 s each on 16 vCPUs (AMD EPYC, Intel Xeon).", "rev-vdW-DF2 single point on a slab in our DFT code, with a search for lower electronic states, 5 runs (93 to 94 atoms): 16 to 256 s each on 16 vCPUs (AMD EPYC).", "a search for a fragment's poses with the learned potential PET-MAD (94 atoms): 97 s on 16 vCPUs (AMD EPYC).", "r²SCAN+rVV10 single point on a slab in our DFT code, with a search for lower electronic states, 3 runs (93 to 94 atoms): 75 to 158 s each on 16 vCPUs (AMD EPYC, Intel Xeon).", "optB88-vdW single point on a slab in our DFT code, with a search for lower electronic states, 3 runs (93 to 94 atoms): 38 to 103 s each on 16 vCPUs (AMD EPYC, Intel Xeon).", "RPBE single point on a slab in our DFT code, with a search for lower electronic states, 3 runs (93 to 94 atoms): 24 to 41 s each on 16 vCPUs (AMD EPYC, Intel Xeon).", "rev-vdW-DF2 force constants of an adsorbate by finite differences in our DFT code (94 atoms): 75 s on 16 vCPUs (AMD EPYC)."]}